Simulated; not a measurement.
{"property": "binding of a point defect to a dislocation", "host": "Si", "host_structure": "diamond-cubic", "dislocation": "perfect 60° dislocation", "burgers_vector": "1/2⟨110⟩, 3.85 Å long", "line": "⟨110⟩", "glide_plane": "{111}", "form": "glide set, with a 5/7 ring and its core atoms paired along the line (rings as seen along the line)", "defect": "interstitial N", "series": ["Interstitials at the perfect 60° dislocation (glide set) in Si, by defect", "Interstitial N at the dislocations of Si, by dislocation", "Interstitial N at the perfect 60° dislocation (glide set) in diamond-cubic elements, by host"], "definition": "The defect's energy in the perfect crystal less that at its best place found at the core, each over the same cell without it, so that a positive value means attraction. The defect is defined by the atoms added and removed, and may take any shape. The main value has the Fermi level at the middle of each method's own gap, and on each side the charge that HSE06 makes stable there, among those found. The cores' own bands keep their filling.", "cell": "A periodic cell of 576 atoms, 15.4 Å long along the line, has two straight dislocations of opposite sign. Each lies 18 Å from the nearest other, and the cell was strained to cancel its mean stress, except along the line. They were begun undissociated, and the cell is too small for widely split partials. One dislocation takes the defect.", "method": "Plane-wave PAW DFT in our DFT code, at 0 K, with no vibrations or spin–orbit coupling. Every run has a cutoff of 330 eV (the middle of its fade, and below the program's default for many elements) and Gaussian smearing of 0.01 eV. r²SCAN relaxed the structures, at its own lattice. The values in HSE06 and a dielectric-dependent r²SCAN hybrid (8.5% exact exchange, which is 1/ε∞ in r²SCAN) are single points on those. Each supercell's energy follows our DFT code's search for lower electronic states, magnetic ones included. The reference is a perfect supercell of 576 atoms with the same length along the line. Forces are under 0.02 eV/Å, at the k-point (¼, ¼, ¼). Charged cells have Kumagai and Oba's correction, with r²SCAN's static permittivity (a mean of 11.7), and the two cells are aligned by the potential at the atoms farthest from the cores. A charge counts only where our own test finds its carriers bound to the defect, and not spread through the cell or along a core. A carrier that only a hybrid's own relaxation would trap is missed.", "search": "At the core the learned potential PET-MAD made 96 relaxations, from unlike hollows and other places and from random leaps. At each charge of the main search another learned potential relaxed 76 starts. In 160 more in all, the interstitial had changed places with a near atom. DFT relaxed 17 structures: the lowest of those, and at other charges its own lowest. The perfect crystal was searched likewise, with 8 in DFT.", "known_errors": "This kind of calculation missed its small check against measurements. In Si, r²SCAN binds neutral O 44% and neutral B 90% more strongly than measured, and neutral Au 53% more weakly, though measurements average over sites. A weaker check of sites, mostly against images of nitride alloys, passed with 9 of 10: in eight cases in GaN, AlN and diamond (four from one experiment) r²SCAN puts the solute on the observed side of the core, as its size alone would, and in GaN it picks the dislocation that gathers more Al, but not the one that gathers more Mg. Binding energies in other hosts, and the charge levels, are unchecked. In 15 repeats, a cell with 1.8 times the atoms changed r²SCAN's binding by 0.025 eV (3%) on average, and by up to 0.08 eV (20%) for a charged dopant in GaAs. In 5, a longer line changed it by 0.016 eV (1%) on average. In 29 random cases, two searches from different seeds, one twice as wide and neither with exchanges of atoms, gave main values within 0.05 eV in 25. For a vacancy and an interstitial in SiC they differed by 0.6 and 0.7 eV (19 and 66%). In 6 cases the energy at some charge differed by over 0.1 eV, so the other charges and the levels are less sure. On 67 bindings in 14 semiconductors, r²SCAN in VASP differed by 0.024 eV (2%) on average, and at most by 0.18 eV (43%), for Cu in InP. That leaves out five in which VASP ended in another spin state, and those in which it gave no value. In 58 tests of r²SCAN, PBEsol and RPBE on small cells, these settings gave forces within 0.5% of those at 600 eV with the default cores.", "doubts": ["Some of these results are doubtful; see the notes after them."], "charge": {"at_the_core": 0, "in_the_perfect_crystal": 0}, "binding_energy_eV": {"r²SCAN": 1.94, "HSE06": 1.9, "dielectric-dependent r²SCAN hybrid": 1.99}, "agreement": "All find attraction. They span 0.09 eV, or 5% of their mean size.", "by_charge": {"+3": {"r²SCAN at the core": "leaves holes in a band", "r²SCAN in the perfect crystal": "not calculated"}, "+1": {"r²SCAN at the core": "3 Si at 1.76–1.77 Å, 0.0 μB", "r²SCAN in the perfect crystal": "3 Si at 1.69–1.78 Å, 0.0 μB", "binding_eV": {"r²SCAN": 1.8, "HSE06": 1.78}}, "0": {"r²SCAN at the core": "3 Si at 1.77–1.80 Å, 1.0 μB", "r²SCAN in the perfect crystal": "3 Si at 1.72–1.77 Å, 1.0 μB", "binding_eV": {"r²SCAN": 1.94, "HSE06": 1.9}}, "−1": {"r²SCAN at the core": "3 Si at 1.77–1.80 Å, 0.0 μB", "r²SCAN in the perfect crystal": "2 Si at 1.64 Å, 0.0 μB", "binding_eV": {"r²SCAN": 1.94, "HSE06": 1.91}}, "−3": {"r²SCAN at the core": "leaves electrons in a band", "r²SCAN in the perfect crystal": "leaves electrons in a band"}}, "charge_levels": {"about": "Transitions between the charges that count, in eV above the perfect crystal's valence edge, so with no shallow, hydrogen-like ones. HSE06 has only the charges that r²SCAN makes stable in or near its gap, at the core or in the crystal. The core's are given only within the window in which the clean core stays neutral, as judged by the clean array's bands and by opening a bond to trap two carriers.", "r²SCAN": {"crystal's_gap": 0.77, "in_the_perfect_crystal": {"+1/0": 0.24, "0/−1": 0.57}, "window": [0.21, 0.34], "at_the_core": "none found", "binding_eV_with_the_Fermi_level_at_the_window's_ends": [1.91, 1.94]}, "HSE06": {"crystal's_gap": 1.15, "in_the_perfect_crystal": {"+1/0": 0.52, "0/−1": 0.87}, "window": [0.23, 0.73], "at_the_core": {"+1/0": 0.4}, "binding_eV_with_the_Fermi_level_at_the_window's_ends": [1.78, 1.9]}}, "by_place": {"about": "r²SCAN's binding at each unlike place that it relaxed, with the charge −1 there and in the perfect crystal. It leaves out 1 where the defect didn't hold that charge or the other dislocation changed, which may be lower.", "columns": ["x from the core's middle (Å)", "y", "the clean site's volume (% over the crystal's)", "nearest atoms", "binding (eV)"], "rows": [[2.9, 0.0, 2.2, "3 Si at 1.77–1.80 Å", 1.94], [0.0, -0.2, 2.1, "3 Si at 1.76–1.79 Å", 1.92], [0.6, -2.8, 7.3, "2 Si at 1.65 Å", 1.92], [0.9, -0.3, 3.2, "3 Si at 1.77–1.78 Å", 1.85], [0.1, 0.1, 2.1, "3 Si at 1.76–1.79 Å", 1.83], [-1.2, 0.6, 0.5, "3 Si at 1.76–1.78 Å", 1.76]]}, "structures_in_r²SCAN": {"about": "Of the main states. Atoms are given in Å from the guest, with z along the line, and at the core y normal to {111}. The crystal's nearest neighbours are 2.36 Å apart. An interstitial's clean site is the six nearest atoms of the clean cell. A Löwdin charge depends on its basis, and suits only a comparison of the two places.", "clean_core": {"period_ang": 7.7, "in_7.70_ang_of_line": {"rings_of_3_4_5_or_7_atoms": {"5": 5, "7": 6}, "atoms_without_their_four_usual_neighbours": {}}, "shortest_and_longest_bonds_ang": {"Si–Si": [2.28, 2.54]}, "least_and_greatest_bond_angle_deg": [91, 138]}, "at_the_core": {"ang_from_the_core's_middle": 2.9, "side": "level with its middle", "clean_site's_Voronoi_volume_percent_over_the_crystal's": 2.2, "electron's_potential_energy_at_the_clean_site_over_the_far_atoms'_eV": -0.05, "nearest_atoms": "3 Si at 1.77–1.80 Å", "host_atoms_that_moved_over_0.3_bonds": 2, "Lowdin_charge_e": -0.92, "moment_added_to_the_cell_muB": 1.0, "atoms": ["N 0.00 0.00 0.00", "Si 1.73 0.20 -0.36", "Si -1.36 -0.72 -0.90", "Si -0.91 0.51 1.46", "Si -3.07 0.30 0.46", "Si -1.45 0.37 -2.91", "Si 2.95 -0.74 1.38", "Si -0.67 2.77 1.76", "Si -0.28 -0.65 3.33", "Si -1.23 -3.08 -0.82", "Si -0.74 2.54 -2.21", "Si 2.42 2.47 -0.34", "Si 2.75 -0.72 -2.35", "Si -1.65 3.46 -0.21", "Si 2.00 0.07 3.35", "Si 0.05 -3.77 1.14", "Si 1.52 3.38 1.63", "Si 2.42 -3.07 1.24", "Si 1.45 3.26 -2.27"]}, "in_the_perfect_crystal": {"nearest_atoms": "3 Si at 1.72–1.77 Å", "host_atoms_that_moved_over_0.3_bonds": 1, "Lowdin_charge_e": -0.94, "moment_added_to_the_cell_muB": 1.0, "guest's_Hirshfeld_moment_muB": 0.04, "relaxation_volume_from_the_cell's_pressure_ang3": 4.6, "atoms": ["N 0.00 0.00 0.00", "Si -0.79 -0.72 -1.36", "Si 0.70 -1.07 1.21", "Si -0.25 1.71 -0.41", "Si -0.44 -0.56 3.18", "Si 2.98 -0.56 1.23", "Si 1.88 2.60 -0.68", "Si -1.55 2.59 1.30", "Si 0.71 -1.53 -2.88", "Si -2.86 -1.52 -0.82", "Si -1.44 2.31 -2.47", "Si 2.98 1.79 1.24", "Si -0.43 1.79 3.21", "Si 0.62 -3.53 1.07", "Si 2.88 -0.61 -2.65", "Si -3.76 -0.61 1.17"]}}, "notes_on_the_results": {"doubts": ["In r²SCAN the clean cell would itself take up charge at that Fermi level, so the neutral line isn't the true reference there."]}, "run_times": ["r²SCAN relaxation of the host alone in the dipole's cell, with a search for lower electronic states, in our DFT code (576 atoms): 521 s on 32 vCPUs (Intel Xeon).", "a search of a defect's sites and shapes, with the learned potential PET-MAD, 2 runs (576 atoms): 247 to 672 s each on 16 vCPUs (AMD EPYC, Intel Xeon).", "r²SCAN relaxation of the defect in the dipole's cell, with a search for lower electronic states, in our DFT code, 17 runs (577 atoms): 411 to 4,878 s each on 32 vCPUs (AMD EPYC, Intel Xeon).", "relaxations with a learned potential, and not DFT, 16 runs (577 atoms): 8 to 26 s each on one shared H100.", "r²SCAN relaxation of the host after the guest has left, in the dipole's cell, with a search for lower electronic states, in our DFT code, 3 runs (576 atoms): 506 to 756 s each on 32 vCPUs (AMD EPYC).", "HSE06 single point of the defect in the dipole's cell, with a search for lower electronic states, in our DFT code, 3 runs (577 atoms): 49 to 51 s each on one H100.", "HSE06 single point of the host alone in the dipole's cell, with a search for lower electronic states, in our DFT code (576 atoms): 46 s on one H200.", "r²SCAN relaxation of carriers that the clean core traps, in the dipole's cell, with a search for lower electronic states, in our DFT code, 2 runs (576 atoms): 480 to 506 s each on 32 vCPUs (AMD EPYC).", "dielectric-dependent r²SCAN hybrid single point of the defect in the dipole's cell, with a search for lower electronic states, in our DFT code (577 atoms): 65 s on one H100.", "dielectric-dependent r²SCAN hybrid single point of the host alone in the dipole's cell, with a search for lower electronic states, in our DFT code (576 atoms): 60 s on one H200.", "r²SCAN relaxation of the host alone in the perfect supercell, with a search for lower electronic states, in our DFT code (576 atoms): 321 s on 32 vCPUs (AMD EPYC).", "r²SCAN relaxation of the defect in the perfect supercell, with a search for lower electronic states, in our DFT code, 8 runs (577 atoms): 359 to 2,546 s each on 32 vCPUs (AMD EPYC).", "HSE06 single point of the defect in the perfect supercell, with a search for lower electronic states, in our DFT code (577 atoms): 42 s on one H200.", "HSE06 single point of the host alone in the perfect supercell, with a search for lower electronic states, in our DFT code (576 atoms): 47 s on one H100.", "HSE06 single point of the defect in the perfect supercell, with a search for lower electronic states, in our DFT code, 2 runs (577 atoms): 51 to 52 s each on one H100.", "dielectric-dependent r²SCAN hybrid single point of the defect in the perfect supercell, with a search for lower electronic states, in our DFT code (577 atoms): 63 s on one H200.", "dielectric-dependent r²SCAN hybrid single point of the host alone in the perfect supercell, with a search for lower electronic states, in our DFT code (576 atoms): 56 s on one H200."]}